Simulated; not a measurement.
{"formula": "CaYCuS3", "space_group": "Pnma", "property": "spin–orbit splittings at the band edges", "method": {"name": "r²SCAN with spin–orbit coupling", "program": "dft", "known_error": "In our tests on 11 semiconductors with no atom heavier than tellurium, r²SCAN's split-off energies were typically 5% under the measured ones (in Carrier and Wei, arXiv:cond-mat/0403409), while its gaps are usually too narrow, and its spin splittings have had only one test against measurement (Sakano et al., arXiv:1205.3005)."}, "notes": ["The bands, and so the gap, were made self-consistent with spin–orbit coupling, with no atom moved.", "The crystal has an inversion, which with time reversal keeps every level twofold, so no band's spins are split.", "Coordinates of k are in the reciprocal axes of the conventional cell.", "The remaining notes are on the crystal's structure and ground state.", "r²SCAN puts Cu's and Ag's filled d levels too high, so such a compound's gap is typically 0.6 to 1.1 eV too narrow, and can close."], "caution": "The crystal's structure or ground state is in some doubt; see the notes after the results.", "structure": {"cell": {"a": 10.774, "b": 3.929, "c": 11.235}, "sites": [["Ca", "4c", 0.1824, 0.25, 0.0035], ["Y", "4c", 0.0115, 0.25, 0.687], ["Cu", "4c", 0.2566, 0.25, 0.2846], ["S", "4c", 0.1097, 0.25, 0.4366], ["S", "4c", 0.2766, 0.25, 0.684], ["S", "4c", 0.4522, 0.25, 0.3621]], "relaxed_in": "r²SCAN", "starting_structure": "a calculated one from the Open Quantum Materials Database"}, "values": {"r²SCAN_gap_without_the_coupling_eV": 1.45, "r²SCAN_gap_with_the_coupling_eV": 1.45, "valence_top_at": "Γ", "conduction_bottom_at": "near k = (0, 0, 0.17)", "valence_spin_splitting_meV": 0, "valence_spin_splitting_coefficient_α_eV_Å": 0, "conduction_spin_splitting_meV": 0, "conduction_spin_splitting_coefficient_α_eV_Å": 0}, "ground_state": {"method": "r²SCAN", "program": "dft", "energy_above_hull_meV_per_atom": 31, "magnetic_order": "none"}, "notes_on_the_results": {"notes": ["Without the coupling, neither edge is a threefold level that lies clear of the other bands, so no split-off energy is given.", "The remaining notes are on the crystal's structure and ground state.", "Started from a learned potential's guess instead, DFT relaxes the crystal into another form, with space group Pnma and 20.64 Å³ per atom, which is 31 meV per atom lower.", "The crystal lies 31 meV per atom above another structure of this formula, one from OQMD in space group Pnma too but with its atoms arranged differently."]}, "run_times": {"this_property": ["r²SCAN+SOC single point with band energies (24 atoms, 20 k-points, with a search for the band edges over many further k-points): 39 s on 16 vCPUs (Intel Xeon)."]}}